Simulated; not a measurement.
{"property": "capture of carriers at a defect's level", "host": "wurtzite GaN", "formula": "GaN", "space_group": "P6_3mc", "defect": "Fe on a site of Ga", "symbol": "Fe_Ga", "level": "(0/-1)", "series": ["Capture at the levels of Fe_Ga in wurtzite GaN", "Capture at the (0/-1) level of Fe_Ga in wurtzite GaN, alone and with a neighbouring defect", "Capture at the (0/-1) level of defects on a site of Ga in wurtzite GaN", "Capture at the (0/-1) level of Fe on a cation's site, in several hosts"], "method": "Every value is calculated by DFT, and not measured, in our plane-wave PAW DFT code. Each is under its method's name: the screened hybrid HSE06; DD-r²SCAN, which is r²SCAN with a share of 1/ε∞ = 0.184 of unscreened exact exchange; the middle-range hybrid HISS; or plain r²SCAN, whose gap is too narrow. The cell has 156 sites, on r²SCAN's lattice, with one mean-value k-point and smooth cutoffs centred on 480 eV (HSE06 and HISS) and 510 eV (DD-r²SCAN and r²SCAN). Each charge's start came from a search of many sites, shapes and spins in r²SCAN and HSE06, on an earlier build. HSE06 relaxed those starts. To find two states that a downhill path joins, one charge's structure is then given the other charge and relaxed. Each method relaxed both states at those spins, and followed each along the line through the minima, with closed shells kept unpolarised. Lower electronic states were searched for at both minima's structures, and not at the other points. The points take a looser SCF tolerance than the default, which moved a test's energy by under 0.2 meV. Where the carrier leaves its orbital on the defect, the difference of the two curves is extended as a straight line. Levels have Kumagai and Oba's correction (Phys. Rev. B 89, 195205), and count from that method's own band edges. The ions beyond the cell are added, as a second vibration that a point charge displaces, to the relaxation energies, Huang–Rhys factors, light, barriers and cross-sections. Cross-sections follow Alkauskas, Yan and Van de Walle (Phys. Rev. B 90, 075202), on each method's anharmonic curves. All take HSE06's electron–phonon coupling with the bands within 26 meV of the edge, uncorrected for the cell's charge, and a point charge's Sommerfeld factor at HSE06's harmonic mean mass. That analysis is by our own code. There is no spin–orbit coupling, dispersion term, vibrational entropy or narrowing of the gap by vibrations.", "lab_check": {"result": "This kind missed most of the marks that were set before it was compared with measurements. Only its levels passed. The figures are HSE06's, mostly for Si, Ge and GaN, and no gate oxide or silicon nitride was checked.", "levels": "Passed in HSE06 and DD-r²SCAN, and missed in the other two. 55 of 57 were found, and missed by 0.13 eV on average (10% of the gap), and by up to 0.67. DD-r²SCAN's missed by 0.13, HISS's by 0.18 and r²SCAN's by 0.28. Differences within a host missed by 0.14 eV, which is 90% of their mean size, though those over 0.2 eV had the right sign in 93% of pairs. The only three in oxides (Ga₂O₃ and ZnO) were all about 0.4 eV too shallow (34 to 71% of their depth). HSE06's gaps of GaN and AlN are 8% too narrow, and the other hybrids' 5 to 16% too wide. Oxides' gaps may be further off.", "relaxation_energies": "Missed. 20 were too large by 0.17 eV on average (53% of the measured mean), as an offset and not a factor, and the other hybrids' were larger still. In GaN about 0.07 eV of that comes from how the measured ones are defined. Changes within a host were good to 28%, and those over 0.1 eV had the right sign in 96% of pairs. Ten phonon energies were 37% too low, largely as they leave out the ions beyond the cell.", "light": "Missed. All 16 energies were too low, by 0.45 eV on average (17%; DD-r²SCAN's missed by 12% and HISS's by 11%) and by up to 1.3 in ZnO, though changes over 0.2 eV within a host all had the right sign. Ten widths in GaN were within 11% on average, but their order was unreliable.", "cross_sections": "Missed badly. 30 of 44 got a value. The 16 that release under three times their relaxation energy were off by a median factor of 10, and by up to 10⁵. The other 14 were off by a median factor of about 6,000, and by up to 10¹⁰ or more, nearly all too low, as were all 7 at attractive centres.", "barriers": "Missed. The cross-sections' own had a value for only 11, which missed by 0.02 eV on average, or as much as their size. Of the 16 classical barriers on the curves, 8 were under 0.1 eV, and the rest were 0.12 to 2.3 eV. So a high barrier or a small cross-section here doesn't show that the real capture is slow."}, "known_error": "A random sample, of 69 levels of 25 defects, was repeated in HSE06 in a cell about twice as large, at one k-point. In gaps over 2 eV the levels moved by 0.3% of the gap on average, the relaxation energies by 1.5% of their mean and the barriers by 5% of theirs. In narrower gaps those were 1.3%, 7% and 27%, the last mostly in a few cases. Cross-sections typically moved under twofold, but at worst by over 10⁵ (in Ge). By the later, fuller set of those repeats, about one in nine distances between the minima, and one in seven Huang–Rhys factors, moved by 10% or more. Searching 26 crossings in all coordinates changed their barriers by about 20% of their mean, and lowered 5 by over 0.1 eV. In a small cell, VASP's HSE06 repeated 172 sums of the two relaxation energies to 0.3% of their mean in the wider gaps, and to 0.5% in the narrower. In one more it ended in another electronic state, and was 55% higher. A barrier that rests on an extended curve is rough. Searching 61 defects again, with three times the random moves, found a lower state at 7 of their 183 stable charges (4%).", "definitions": "Q is the mass-weighted distance along the straight line from the higher charge's minimum (x = 0) to the lower's (x = 1). A charge's relaxation energy is its energy at the other's structure above its own minimum. Its phonon energy is from the cell's curvature along Q about that minimum, and its Huang–Rhys factor counts the phonons in its relaxation. A barrier on the curves is the least classical energy at which the two states meet, with the carrier at its band's edge. Tunnelling or a crossing off the line can make a real activation energy far lower, and a repulsive centre's field adds to it. Marcus's is (released − λ)²/4λ, for the mean relaxation energy λ, where the two are within twofold. A capture is inverted if it releases more than the final charge's relaxation energy. Light's energies are vertical ones, between the level and that band's edge. They're given where they lie in the gap and both charges keep the carrier on the defect, and don't show that it glows. A width is at half height, for a Gaussian. It takes one vibration along the line for all those in the cell, and so is narrower than they would give wherever soft and stiff ones both take part. A cross-section is for direct capture by many phonons alone, into one final structure, and is the coefficient over √(3kT/m), with the density-of-states mass. It leaves out capture through excited or hydrogen-like states, other vibrations, Auger capture and light, so a real one can be far larger. The carrier is taken to be in its band, though many oxides trap holes by themselves. A host's atom between the sites, with an empty site beside it, has sometimes just swung aside by about 1 Å, with its bonds whole. A small v is a vacancy.", "notes_with_values_in_HSE06_unless_they_name_another_method": ["Some of these results are doubtful; see the notes after them."], "band_gap_eV": {"HSE06": 3.21, "DD-r²SCAN": 3.69, "HISS": 4.06, "r²SCAN": 2.36}, "level_above_valence_band_eV": {"HSE06": 2.72, "DD-r²SCAN": 3.07, "HISS": 2.76, "r²SCAN": 2.48}, "distance_between_the_minima_u½Å": {"HSE06": 0.88, "DD-r²SCAN": 0.89, "HISS": 0.91, "r²SCAN": 0.83}, "longest_move_of_an_atom_Å": {"HSE06": 0.08, "DD-r²SCAN": 0.08, "HISS": 0.09, "r²SCAN": 0.07}, "part_of_each_relaxation_energy_from_ions_beyond_the_cell_eV": 0.14, "states": [{"charge": 0, "net_spin_μB": 5, "structure_in_HSE06": "One Fe lies on a 4-fold site of Ga, with 4 N at 1.96 to 1.97 Å.", "relaxation_energy_eV": {"HSE06": 0.55, "DD-r²SCAN": 0.57, "HISS": 0.63, "r²SCAN": 0.46}, "phonon_energy_meV": {"HSE06": 68, "DD-r²SCAN": 68, "HISS": 71, "r²SCAN": 63}, "Huang_Rhys_factor": {"HSE06": 7.5, "DD-r²SCAN": 7.8, "HISS": 8.3, "r²SCAN": 6.6}}, {"charge": -1, "net_spin_μB": 4, "structure_in_HSE06": "One Fe lies on a 4-fold site of Ga, with 4 N at 2.04 to 2.06 Å.", "relaxation_energy_eV": {"HSE06": 0.53, "DD-r²SCAN": 0.55, "HISS": 0.61, "r²SCAN": 0.43}, "phonon_energy_meV": {"HSE06": 64, "DD-r²SCAN": 64, "HISS": 67, "r²SCAN": 60}, "Huang_Rhys_factor": {"HSE06": 7.6, "DD-r²SCAN": 7.8, "HISS": 8.5, "r²SCAN": 6.4}}], "electron_capture": {"reaction": "Fe_Ga(0) + e⁻ → Fe_Ga(-1)", "centre": "neutral", "energy_released_eV": {"HSE06": 0.49, "DD-r²SCAN": 0.62, "HISS": 1.29, "r²SCAN": -0.11}, "barrier_on_the_curves_eV": {"HSE06": 0.0, "DD-r²SCAN": 0.0}, "Marcus's_barrier_eV": {"HSE06": 0.0, "DD-r²SCAN": 0.0, "HISS": 0.19, "r²SCAN": 0.18}, "emitted_light_eV": {"DD-r²SCAN": 0.08, "HISS": 0.69}, "its_width_at_0_K_eV": {"HISS": 0.5}, "absorbed_light_that_frees_the_carrier_eV": {"HSE06": 1.04, "DD-r²SCAN": 1.19, "HISS": 1.92, "r²SCAN": 0.35}, "doubts_on_the_cross_section": "The coupling along the line is very weak, as it is where symmetry forbids it, so other vibrations, or a band just past the edge, may carry the capture.", "direct_multiphonon_cross_section_at_300_K_cm²": {"HSE06": 4.2e-20, "DD-r²SCAN": 4.6e-20, "HISS": 1.8e-21, "r²SCAN": 2.2e-23}, "its_range_among_the_hybrids_in_decades": 1.4, "in_HSE06": {"coupling_eV_per_u½Å": 0.0002, "coupling_taken_at": "Fe_Ga(-1)", "Sommerfeld_factor_at_300_K": 1.0, "coefficient_at_300_K_cm³_per_s": 1.1e-12, "cross_section_cm²": {"150 K": 6.3e-20, "450 K": 3.2e-20}, "its_activation_energy_near_300_K_eV": -0.02}}, "hole_capture": {"reaction": "Fe_Ga(-1) + h⁺ → Fe_Ga(0)", "centre": "attractive", "energy_released_eV": {"HSE06": 2.72, "DD-r²SCAN": 3.07, "HISS": 2.76, "r²SCAN": 2.48}, "barrier_on_the_curves_eV": {"DD-r²SCAN": "over 2.5"}, "Marcus's_barrier_eV": {"HSE06": 2.2, "DD-r²SCAN": "over 2.5", "HISS": 1.87, "r²SCAN": 2.3}, "emitted_light_eV": {"HSE06": 2.17, "DD-r²SCAN": 2.5, "HISS": 2.14, "r²SCAN": 2.02}, "its_width_at_0_K_eV": {"HSE06": 0.47, "DD-r²SCAN": 0.48, "HISS": 0.5, "r²SCAN": 0.43}, "absorbed_light_that_frees_the_carrier_eV": {"DD-r²SCAN": 3.61, "HISS": 3.37}, "doubts_on_the_cross_section": "In HSE06 the capture releases over three times its relaxation energy, where one vibration gives far too little, and other routes usually take over. The coupling is that of one of several orbitals of nearly the same energy, so the carrier's own may differ. An attractive centre often captures much faster through its hydrogen-like states.", "direct_multiphonon_cross_section_at_300_K_cm²": {"HSE06": "under 1e-24", "DD-r²SCAN": "under 1e-24", "HISS": "under 1e-24", "r²SCAN": "under 1e-24"}, "in_HSE06": {"coupling_eV_per_u½Å": 0.005, "coupling_taken_at": "Fe_Ga(0)", "Sommerfeld_factor_at_300_K": 12.0}}, "agreement_between_methods": {"the_level_lies": {"in the gap's upper half": "HSE06, DD-r²SCAN and HISS", "outside the gap": "r²SCAN"}, "the_lower_barrier_on_the_curves_is": {"the electron's": "HSE06, DD-r²SCAN, HISS and r²SCAN"}, "the_electron's_capture_is": {"not inverted": "HSE06 and r²SCAN", "inverted": "DD-r²SCAN and HISS"}, "the_hole's_capture_is": {"inverted": "HSE06, DD-r²SCAN, HISS and r²SCAN"}, "range_of_λ_among_the_hybrids_as_percent_of_its_mean": 13}, "atoms_in_HSE06": {"orbital_that_takes_the_carrier": "By Löwdin's projections at x = 0.5 and one k-point, which can make like atoms differ, it has 90% on Fe1 (mostly d), and 0% on the half of the atoms that is furthest from the defect.", "bonds_and_near_distances_that_change_most_Å_from_0_to_-1": ["N4–Fe1 1.969 → 2.058", "N2–Fe1 1.965 → 2.044", "N1–Fe1 1.964 → 2.043", "N3–Fe1 1.965 → 2.036", "Ga1–N2 1.953 → 1.911", "N4–Ga2 1.946 → 1.904"], "columns": "atom | place at x = 0, in Å from the defect's middle | move to x = 1, in Å | moments at x = 0 and 1, in μB | Bader charges likewise", "nearest_atoms": ["Fe1 | 0.00 0.00 0.00 | 0.00 0.01 -0.01 | 4.05 3.54 | 1.61 1.24", "N1 | -1.61 -0.93 -0.64 | -0.06 -0.04 -0.03 | 0.15 0.06 | -1.67 -1.70", "N2 | 1.61 -0.93 -0.64 | 0.06 -0.05 -0.03 | 0.15 0.06 | -1.67 -1.70", "N3 | 0.00 1.86 -0.64 | 0.00 0.08 -0.01 | 0.15 0.06 | -1.67 -1.70", "N4 | 0.00 0.00 1.97 | 0.00 0.01 0.08 | 0.15 0.06 | -1.67 -1.70", "Ga1 | 1.59 -0.92 -2.59 | 0.00 0.00 0.01 | 0.02 0.01 | 1.69 1.68", "Ga2 | 0.00 1.84 2.60 | 0.00 -0.01 0.01 | 0.02 0.01 | 1.69 1.69"]}, "curves_in_HSE06": {"columns": "x | Q in u½Å | the cell's energy in eV above its own minimum, of Fe_Ga(0) | of Fe_Ga(-1). Brackets mark a point that the curve leaves out, as one charge's electrons are changing their state there or before it, and a dash one that wasn't obtained.", "points": ["-2.34 | -2.05 | 2.611 | (3.868)", "-1.74 | -1.53 | 1.411 | 3.032", "-1.16 | -1.02 | 0.611 | 1.863", "-0.58 | -0.51 | 0.147 | 0.978", "0.00 | 0.00 | 0.000 | 0.386", "0.25 | 0.22 | 0.026 | 0.216", "0.50 | 0.44 | 0.104 | 0.095", "0.75 | 0.66 | 0.231 | 0.024", "1.00 | 0.88 | 0.406 | 0.000", "1.61 | 1.41 | 1.018 | 0.136", "2.28 | 2.00 | 1.983 | 0.591", "2.99 | 2.62 | 3.281 | 1.390", "3.75 | 3.28 | 4.965 | 2.587"]}, "host_crystal": {"primitive_cell_Å": ["3.1839 0.0000 0.0000", "-1.5920 2.7574 0.0000", "0.0000 0.0000 5.1846"], "supercell_matrix": [[3, -1, 1], [-2, -3, 2], [1, -2, -2]], "nearest_image_Å": 12.6, "means_over_directions_in_r²SCAN": {"optical_permittivity": 5.43, "static_permittivity": 9.95, "mean_longitudinal_optical_phonon_meV": 91}, "masses_of_one_band_and_valley_in_HSE06": {"electron": {"density_of_states": 0.2, "harmonic_mean": 0.2}, "hole": {"density_of_states": 1.4, "harmonic_mean": 0.51}}}, "notes_on_the_results": {"notes_with_values_in_HSE06_unless_they_name_another_method": ["In r²SCAN the level lies outside the gap, so one of the two charges would give up its carrier to a band.", "This level was among the lab check's worse misses: in HSE06 the electron's cross-section was about 5 decades too small."]}, "run_times": ["HSE06 relaxation and search for lower electronic states in our DFT code, 3 runs (156 atoms): 30 to 50 s each on one H200.", "HSE06 in our DFT code: both charges' relaxations, the points of both curves, and the searches for lower electronic states (156 atoms): 275 s on one H200.", "HSE06 relaxation of the perfect supercell, and band edges in the primitive cell, in our DFT code (156 atoms): 19 s on one H200.", "HSE06 electron–phonon couplings with the band edges in our DFT code (156 atoms): 158 s on one H200.", "DD-r²SCAN in our DFT code: both charges' relaxations, the points of both curves, and the searches for lower electronic states (156 atoms): 327 s on one H200.", "DD-r²SCAN relaxation of the perfect supercell, and band edges in the primitive cell, in our DFT code (156 atoms): 17 s on one H200.", "HISS in our DFT code: both charges' relaxations, the points of both curves, and the searches for lower electronic states (156 atoms): 301 s on one H200.", "HISS relaxation of the perfect supercell, and band edges in the primitive cell, in our DFT code (156 atoms): 28 s on one H200.", "r²SCAN in our DFT code: both charges' relaxations, the points of both curves, and the searches for lower electronic states (156 atoms): 677 s on 32 vCPUs (AMD EPYC).", "r²SCAN relaxation of the perfect supercell, and band edges in the primitive cell, in our DFT code (156 atoms): 12 s on one H200."]}